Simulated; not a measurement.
{"formula": "C", "space_group": "Fd-3m", "property": "the elastic constants, and the bulk, shear and Young's moduli", "method": {"name": "small strains, starting from the crystal as relaxed in SCAN", "program": "VASP 6.6.1", "run_in": "SCAN", "as_run": ["VASP strained the relaxed crystal, in SCAN."], "in_general": "The cell is strained slightly along each independent direction, its atoms are relaxed, and the elastic constants are read from the stresses, in the ground state's own method and magnetic order. The moduli are Hill's means for a dense polycrystal at 0 K. They say how a perfect crystal gives at first, and nothing of when it yields or breaks. Our DFT code, VASP or ABINIT gives the forces and stresses, and our own scripts fit the constants to them. Outside our DFT code they also relax the atoms, and they correct VASP's stress for its cutoff."}, "notes": ["VASP strained the relaxed crystal, in SCAN."], "structure": {"origin_choice": 2, "cell": {"a": 3.552}, "sites": [["C", "8a", 0.125, 0.125, 0.125]], "relaxed_in": "SCAN", "starting_structure": "a measured one from the Crystallography Open Database"}, "values": {"bulk_modulus_in_GPa": 467, "shear_modulus_in_GPa": 558, "Young's_modulus_in_GPa": 1197}, "notes_on_the_results": {"notes": ["Elastic constants in GPa (atoms relaxed under strains of about 1%): C₁₁ = 1137, C₁₂ = 131, C₄₄ = 598.", "A polycrystal, by Hill's mean: bulk modulus 467 GPa, shear modulus 558 GPa, Young's modulus 1197 GPa, Poisson's ratio 0.07."]}, "run_times": {"this_calculation": ["The learned potential PET-OMat, finite-difference Hessian to precondition DFT's relaxation, 2 runs (2 atoms): 11 to 12 s each on 4 vCPUs (Intel Xeon).", "VASP, SCAN relaxation in a fixed cell for the elastic constants, 2 runs (2 atoms, 12×12×12 k-mesh, 3 steps): 58 to 63 s each on 4 vCPUs (AMD EPYC).", "Together these used 9.6 vCPU-minutes."]}}